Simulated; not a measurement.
{"formula": "ZnVO3F", "space_group": "P2_1/m", "property": "Seebeck coefficient against doping and temperature", "of": {"carriers": "holes"}, "method": {"name": "Boltzmann equation at a constant relaxation time, on r²SCAN's bands with spin–orbit coupling", "program": "The DFT code and BoltzTraP2 26.3.1", "known_error": "In our only tests with gaps over 1 eV in r²SCAN, on three oxides and TiCoSb, whose gaps reach 2.2 eV, it fell short of all 14 measured coefficients, typically by a third."}, "notes": ["BoltzTraP2 interpolated the bands from 427 k-points that symmetry leaves distinct, and misses further points near the edges by about 1 meV.", "Each mass is that of one parabolic band with as many holes and the same conductivity or Seebeck coefficient.", "The values without an axis are for grains of all orientations side by side. In so low a symmetry the axes are the conductivity's principal ones, which are found anew at each doping and temperature.", "While one sign of carrier conducts, the coefficient depends on how the relaxation time changes with energy, and not on its length. The second set of values has scattering in proportion to the density of states, which in doped crystals missed measurements by more, nearly always falling short, and sometimes had the wrong sign.", "Doping only moves the Fermi level in the static crystal's bands, which is crude at 10²¹ per cm³. Phonon drag and polarons are left out, and whether the crystal can be so doped or so heated isn't calculated.", "The remaining notes are on the crystal's structure and ground state.", "In our tests on thirteen oxides of pentavalent V, the gap in r²SCAN was from 13% narrower than the measured one to 30% wider, and more often wider."], "caution": "Some of these results are doubtful; see the notes after them.", "structure": {"cell": {"a": 6.295, "b": 3.408, "c": 6.534, "beta": 111.3}, "sites": [["Zn", "2e", 0.1566, 0.25, 0.2056], ["V", "2e", 0.3214, 0.25, 0.7804], ["O", "2e", 0.0958, 0.25, 0.8798], ["O", "2e", 0.1893, 0.25, 0.5165], ["O", "2e", 0.5835, 0.25, 0.147], ["F", "2e", 0.6437, 0.25, 0.7385]], "relaxed_in": "r²SCAN", "starting_structure": "a calculated one from the Open Quantum Materials Database"}, "values": {"net_doping_per_cm3": [1e+18, 1e+19, 1e+20, 1e+21], "seebeck_coefficient_microvolt_per_K": {"300 K": [794, 595, 397, 204], "600 K": [858, 660, 462, 264], "900 K": [889, 691, 493, 294]}, "seebeck_coefficient_with_scattering_by_density_of_states_microvolt_per_K": {"300 K": [742, 544, 346, 154], "600 K": [826, 628, 430, 236], "900 K": [878, 680, 482, 286]}, "seebeck_coefficient_by_axis_microvolt_per_K": {"best conducting": {"300 K": [781, 583, 385, 190], "600 K": [842, 644, 446, 248], "900 K": [872, 673, 475, 276]}, "second": {"300 K": [796, 597, 400, 209], "600 K": [869, 670, 472, 275], "900 K": [908, 710, 511, 314]}, "third": {"300 K": [842, 644, 445, 244], "600 K": [880, 682, 483, 283], "900 K": [895, 696, 498, 298]}}, "conductivity_over_relaxation_time_1e18_per_ohm_m_s": {"300 K": [0.0081, 0.081, 0.81, 8.0], "600 K": [0.0065, 0.065, 0.65, 6.3], "900 K": [0.0053, 0.053, 0.53, 5.2]}, "conductivity_over_relaxation_time_by_axis_1e18_per_ohm_m_s": {"best conducting": {"300 K": [0.013, 0.13, 1.3, 12], "600 K": [0.0093, 0.093, 0.93, 8.9], "900 K": [0.0071, 0.071, 0.71, 6.8]}, "second": {"300 K": [0.0081, 0.081, 0.81, 8.0], "600 K": [0.0069, 0.069, 0.69, 6.7], "900 K": [0.006, 0.06, 0.6, 5.9]}, "third": {"300 K": [0.003, 0.03, 0.31, 3.4], "600 K": [0.0033, 0.033, 0.33, 3.3], "900 K": [0.0029, 0.029, 0.29, 2.8]}}, "fermi_level_below_the_valence_band_top_eV": {"300 K": [-0.18, -0.12, -0.06, 0.01], "600 K": [-0.41, -0.29, -0.17, -0.04], "900 K": [-0.66, -0.48, -0.3, -0.12]}, "conductivity_mass_in_electron_masses": {"300 K": [3.5, 3.5, 3.5, 3.5], "600 K": [4.3, 4.3, 4.3, 4.5], "900 K": [5.3, 5.3, 5.3, 5.4]}, "seebeck_mass_in_electron_masses": {"300 K": [10, 10, 10, 10], "600 K": [8.4, 8.4, 8.4, 8.2], "900 K": [7.2, 7.2, 7.1, 7.0]}, "highest_power_factor_over_relaxation_time_1e10_W_per_m_K2_s": {"300 K": 33, "600 K": 44, "900 K": 45}, "doping_at_that_power_factor_per_cm3": {"300 K": 1e+21, "600 K": 1e+21, "900 K": 1e+21}, "seebeck_coefficient_at_that_power_factor_microvolt_per_K": {"300 K": 204, "600 K": 264, "900 K": 294}, "gap_of_these_bands_eV": 2.79}, "ground_state": {"method": "r²SCAN", "program": "dft", "energy_above_hull_meV_per_atom": 16, "magnetic_order": "none"}, "notes_on_the_results": {"notes": ["The bands have a gap of 2.79 eV, against a gap of 2.79 eV without spin–orbit coupling.", "Within 0.3 eV of their top, the valence bands have maxima at the zone-boundary point k = (0.5, 0.5, −0.5) (one valley, shared by 2 bands), at a point near k = (0.37, 0, 0.33) (2 valleys, 0.05 eV lower), at a point near k = (0.02, 0.29, 0) (2 valleys, 0.07 eV lower), at a point near k = (0, 0.25, 0) (2 valleys, 0.10 eV lower) and further off at other points. Here k is in the reciprocal axes of the conventional cell. Valleys with a barrier of under 15 meV between them count as one.", "The highest power factor is sought among the dopings of 10¹⁷ to 10²¹ per cm³ that give the coefficient the carriers' own sign, and leave the Fermi level within 0.5 eV of the gap. At 300, 600 and 900 K it is still rising at one of those limits.", "The remaining notes are on the crystal's structure and ground state.", "The crystal's relaxation began in space group P-1 with 12 atoms in the primitive cell, and ended within 0.03 Å of the higher symmetry of space group P2_1/m."]}, "run_times": {"this_property": ["r²SCAN+SOC single point with band energies, 2 runs (12 atoms, 80 k-points): 25 s (bands at 316 k-points) and 29 s (bands at 151 k-points) on 16 vCPUs.", "BoltzTraP2, band interpolation and Boltzmann transport (12 atoms, 13 bands, 427 irreducible k-points): 7 s on 4 vCPUs (Intel Xeon).", "BoltzTraP2, band interpolation and search for valleys (12 atoms, 13 bands, 427 irreducible k-points): 3 s on 4 vCPUs (Intel Xeon).", "Together these used 15 vCPU-minutes."]}}